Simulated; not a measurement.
{"property": "formation energy and charge levels of a defect in a 2D semiconductor or insulator", "host": "monolayer MoSe₂ (2H)", "formula": "MoSe2", "defect": "Br on a site of Se beside a vacancy on a site of Se across the layer", "symbol": "Br_Se–v_Se(across)", "series": ["Atoms on a site of Se, beside a vacancy on a site of Se across the layer, in monolayer MoSe₂, with what is put in changing", "Monolayers with Br on the site of an anion beside a vacancy on the site of an anion across the layer, with the host changing"], "method": "Plane-wave PAW DFT in our DFT code, on a free-standing monolayer that repeats only in its plane, with no symmetry and no vibrations. r²SCAN+rVV10 made 76 rough relaxations in a cell of 48 sites at one k-point, from different sites, remade bonds, random moves and net spins, and from the lowest neutral shapes among 120 relaxations in a learned potential. The search had no starts from the learned potential PET-MAD. In 3,051 other cases its starts gave a neutral form over 0.1 eV (4% of a typical gap) below the other first starts' in 1.0%, and such a form of another defect in 2.4%. That test covered only neutral states. r²SCAN+rVV10 relaxed the lowest few at each charge in the main cell of 108 sites at Γ, and HSE06, which has no dispersion here, relaxed the lowest few of those, and each charge's shape at the next. r²SCAN+rVV10 also tried HSE06's lowest. rev-vdW-DF2 relaxed only r²SCAN+rVV10's lowest, or failing that HSE06's. Each of these three functionals has its own lattice, which is held. Forces were brought under 0.025 eV/Å. The charges from −2 to +2 were tried. The screened hybrid is a single point on HSE06's structure. It is r²SCAN with a share of exact exchange that follows the sheet's calculated screening, from 6% at short range to 100% at long range. Spin–orbit coupling is only in the values that name it, which are single points with any moment along the normal. Each listed charge's lowest state in the main cell was tested by our DFT code's search for lower electronic states. A charged cell is corrected to a lone defect by our own form of the dielectric-slab correction (after Komsa and others, Phys. Rev. X 4, 031044), with r²SCAN+rVV10's static polarisabilities and the far atoms' potentials.", "lab_check_and_known_error": "This kind missed its lab check for levels, sites and ionisation energies, and passed it for the type of doping. The levels were measured by tunnelling in Mo and W dichalcogenides on substrates, while these sheets are free, and are themselves uncertain by 0.1 to 0.35 eV. With spin–orbit shifts added, HSE06's one-electron levels missed 21 measured depths by 0.30 eV on average (14% of the gap, against a mark of 10%), mostly by being shallower, and ordered 87% of clearly different pairs rightly. Its charge transition levels missed 12 by 0.29 eV (15%), the screened hybrid's by 0.27 (14%), and both ordered only 55% rightly. HSE06 had the measured type of doping in 24 of 26 cases, and the site, shape or spin in 10 of 14, some of them measured on thicker crystals, and two hosts' ionisation energies missed by 3% on average. Before doubtful measurements were set aside those were 25 of 29, 10 of 15 and, for three hosts, 6%. No formation energy was checked against a measurement. In r²SCAN+rVV10, and mostly in Mo and W dichalcogenides, a cell about twice as large moved formation energies and levels by 0.02 eV on average (under 1% of the mean energy or gap), though a shallow carrier's can move by 0.2. In that functional VASP repeated 49 formation energies to 0.02 eV on average (0.7% of their mean size), and 99 levels to under 0.01 eV (0.3% of the gap). In 59 cases from across this kind, a search with three times the starts found an HSE06 state that was over 0.1 eV lower (4% of a typical gap) at 10 of 195 charges, by up to 0.85 eV, though at none in a Mo or W dichalcogenide.", "definitions": "A defect counts as named while its guests stay near their sites and no other atom leaves its own by most of a bond. Other defects of the same atoms, such as swaps, weren't searched in full. Charge transition levels are thermodynamic, between the lowest shapes and spins found at each charge, and include the weakly screened energy of charging a sheet in vacuum. Of the band gaps, only the screened hybrid's and G₀W₀'s have that energy too, so a level just beyond another method's edge (a negative depth) can be inside a free sheet's gap. The screened hybrid's depths can be a few tenths of an eV too large, as its gap is mostly wider than G₀W₀'s and lacks spin–orbit coupling. A substrate or a dielectric would narrow the gap, and make donors and acceptors shallower. A carrier spreads over the cell if its mean weight on the outer half of the atoms is over 60% of that on all. A charge that is only such a carrier isn't counted, and a method that doesn't hold a charge has no value for its levels. A defect that is positive at mid-gap acts as a donor, and one that is negative as an acceptor, while a neutral one may still be a deep trap. There two charges are given where a level lies within 0.1 eV, and a neutral defect's spread carrier counts as given up. The screening length is 2π times the in-plane polarisability. One-electron levels are Kohn–Sham eigenvalues above that method's valence band, aligned by the far atoms with no charge correction. They're among the ten bands on either side of the last filled one, less those that spread over the cell. Without spin or spin–orbit coupling each holds two electrons. HSE06's solid reservoirs have r²SCAN+rVV10's cells, which are scaled to its own minimum unless they hold layers, chains or molecules. In a limit that is rich in one of the host's elements, the monolayer sets the other's, and no further compound is considered. A method in which the monolayer is unstable against its elements has no such limits. Heights count from the bent sheet, and nearest atoms are in Å from the defect's middle, with z along the normal. Moments are Hirshfeld's. A small v is a vacancy.", "notes": ["Br_Se–v_Se(across)(0) has opposed moments in HSE06, which favours them, so it may be a broken-symmetry stand-in for the true spin state. Its largest moment is 0.7 μB there, and 0.6 in r²SCAN+rVV10.", "At the charge +2, r²SCAN+rVV10 didn't hold a further hole at the defect.", "In HSE06 the level to the charge -2 lies well inside the conduction band, and isn't listed."], "host_values": {"lattice_constants_Å": {"HSE06": [3.281], "r²SCAN+rVV10": [3.304], "rev-vdW-DF2": [3.304]}, "bonds_in_HSE06_Å": {"Mo–Se": [2.51]}, "band_gap_eV": {"HSE06": 1.98, "screened hybrid": 2.44, "r²SCAN+rVV10": 1.57, "rev-vdW-DF2": 1.49, "r²SCAN+rVV10 with spin–orbit coupling": 1.46, "G₀W₀ from r²SCAN, on HSE06's structure": 2.18}, "valence_band_from_the_vacuum_eV": {"HSE06": -5.72, "screened hybrid": -5.99, "r²SCAN+rVV10": -5.58, "rev-vdW-DF2": -5.53, "r²SCAN+rVV10 with spin–orbit coupling": -5.48}, "static_screening_length_in_r²SCAN+rVV10_Å": 49.5, "carriers_trapped_by_the_perfect_sheet": {"about": "In the same cells and methods, the sheet with no defect was searched for a pair of holes or of electrons that traps itself, from joined atoms and broken bonds, and in HSE06 for a single carrier, from a few distortions. A positive depth means that they are lower trapped than in the band, and a negative one that the state is metastable. No barrier to trapping was calculated, and none of this was checked against a measurement.", "states": [{"carriers": "an electron", "structure_in_HSE06": "No bond is made or broken. The largest moment is 0.53 μB, on Mo.", "transition": "(0/-1)", "below_the_conduction_band_eV": {"HSE06": -0.29, "screened hybrid": -0.07}}]}, "formation_energy_eV_per_formula_unit": {"HSE06": -2.31, "r²SCAN+rVV10": -2.05, "rev-vdW-DF2": -1.85}}, "formation_energy_when_neutral_eV": {"from solid Br (Cmce) and solid Se (P3_121)": {"HSE06": 3.64, "r²SCAN+rVV10": 3.64, "rev-vdW-DF2": 3.54}, "on the two limits": "They are lower bounds, since a guest's own compounds with the host's elements may form first, which can raise them by several eV.", "Mo-rich, with Br from solid Br (Cmce)": {"HSE06": 1.33, "r²SCAN+rVV10": 1.59, "rev-vdW-DF2": 1.69}, "Se-rich, with Br from solid Br (Cmce)": {"HSE06": 3.64, "r²SCAN+rVV10": 3.64, "rev-vdW-DF2": 3.54}}, "energy_to_part_it_into_its_two_neutral_defects_eV": {"HSE06": 0.68, "r²SCAN+rVV10": 0.62, "rev-vdW-DF2": 0.56}, "charge_with_the_Fermi_level_at_mid_gap": {"HSE06": "0", "screened hybrid": "0", "r²SCAN+rVV10": "0", "rev-vdW-DF2": "0"}, "charges_stable_within_the_gap": {"HSE06": [1, 0, -1], "screened hybrid": [1, 0, -1]}, "charge_transition_levels": [{"transition": "(+1/0)", "from_the_vacuum_eV": {"HSE06": -5.17, "screened hybrid": -5.13, "r²SCAN+rVV10": -5.13, "rev-vdW-DF2": -5.04, "r²SCAN+rVV10 with spin–orbit coupling": -5.12}, "above_the_valence_band_eV": {"HSE06": 0.56, "screened hybrid": 0.86, "r²SCAN+rVV10": 0.45, "rev-vdW-DF2": 0.49, "r²SCAN+rVV10 with spin–orbit coupling": 0.36}, "below_the_conduction_band_eV": {"HSE06": 1.42, "screened hybrid": 1.58, "r²SCAN+rVV10": 1.12, "rev-vdW-DF2": 1.0, "r²SCAN+rVV10 with spin–orbit coupling": 1.1}}, {"transition": "(0/-1)", "from_the_vacuum_eV": {"HSE06": -4.2, "screened hybrid": -4.16, "r²SCAN+rVV10": -4.17, "rev-vdW-DF2": -4.1, "r²SCAN+rVV10 with spin–orbit coupling": -4.17}, "above_the_valence_band_eV": {"HSE06": 1.53, "screened hybrid": 1.82, "r²SCAN+rVV10": 1.41, "rev-vdW-DF2": 1.43, "r²SCAN+rVV10 with spin–orbit coupling": 1.31}, "below_the_conduction_band_eV": {"HSE06": 0.45, "screened hybrid": 0.61, "r²SCAN+rVV10": 0.17, "rev-vdW-DF2": 0.06, "r²SCAN+rVV10 with spin–orbit coupling": 0.15}}], "agreement_of_the_methods": "HSE06, r²SCAN+rVV10 and rev-vdW-DF2 agree on the sign of the formation energy from the elements, and span 0.10 eV, or 3% of the largest. HSE06, screened hybrid, r²SCAN+rVV10 and rev-vdW-DF2 agree on its charge at mid-gap. From the vacuum, the 4 functionals' (+1/0) levels span 0.13 eV, or 7% of HSE06's gap. From the vacuum, the 4 functionals' (0/-1) levels span 0.10 eV, or 5% of HSE06's gap.", "states": [{"charge": 1, "method": "HSE06", "net_spin_μB": 0, "structure": "One Br lies 0.21 Å outwards from a site of Se, with 3 Mo at 2.53 Å. A site of Se is empty, and around it Mo–Mo is 3.11 Å, against 3.28 Å in the perfect sheet. The two sites are 3.30 Å apart, one above the other.", "Bader_charges_e": ["Br -0.41"], "one_electron_levels_in_the_gap_eV": {"HSE06": ["1.36 (×2): empty, 72% on Mo, 27% on Se"], "r²SCAN+rVV10 with spin–orbit coupling": ["0.82 (×2): empty", "0.86 (×2): empty"]}, "charge_correction_eV": 0.73, "nearest_atoms": ["Br 0.00 0.00 1.95", "Mo 1.56 0.90 0.17", "Mo 0.00 -1.80 0.17", "Mo -1.55 0.90 0.17", "Se -3.15 0.01 -1.55", "Se -1.58 2.72 -1.55", "Se 1.56 -2.73 -1.55", "Se 3.15 0.01 -1.55", "Se 1.59 2.72 -1.55", "Se -1.56 -2.73 -1.55", "Se -3.29 0.03 1.74", "Se -1.67 2.84 1.74", "Se 1.62 -2.86 1.74", "Se 1.67 2.83 1.74", "Se -1.62 -2.86 1.74", "Se 3.29 0.03 1.74"]}, {"charge": 0, "method": "HSE06", "net_spin_μB": 1, "structure": "One Br lies 0.19 Å outwards from a site of Se, with 3 Mo at 2.54 Å. A site of Se is empty, and around it Mo–Mo is 3.12 (×2) and 3.27 Å, against 3.28 Å in the perfect sheet. The two sites are 3.30 Å apart, one above the other.", "largest_moments_μB": ["Mo 0.70", "Mo 0.70", "Mo -0.39", "Mo -0.12"], "Bader_charges_e": ["Br -0.45"], "one_electron_levels_in_the_gap_eV": {"HSE06": ["0.42: up, filled, 70% on Mo, 29% on Se", "1.73: up, empty, 74% on Mo, 25% on Se", "1.71: down, empty, 74% on Mo, 25% on Se", "1.89: down, empty, 68% on Mo, 31% on Se"], "r²SCAN+rVV10 with spin–orbit coupling": ["0.53: filled", "1.18: empty", "1.22: empty", "1.34: empty"]}, "nearest_atoms": ["Br -0.01 -0.01 1.94", "Mo 1.55 0.89 0.16", "Mo 0.07 -1.85 0.19", "Mo -1.57 0.98 0.19", "Se 1.58 2.73 -1.55", "Se 3.16 0.01 -1.55", "Se -1.54 -2.74 -1.53", "Se -3.14 0.04 -1.53", "Se -1.58 2.76 -1.56", "Se 1.60 -2.75 -1.56", "Se 1.67 2.84 1.73", "Se 3.30 0.02 1.73", "Se -1.64 -2.86 1.74", "Se -3.30 0.01 1.74", "Se -1.65 2.89 1.77", "Se 1.68 -2.88 1.77"]}, {"charge": -1, "method": "HSE06", "net_spin_μB": 2, "structure": "One Br lies 0.18 Å outwards from a site of Se, with 3 Mo at 2.54 Å. A site of Se is empty, and around it Mo–Mo is 3.20 Å, against 3.28 Å in the perfect sheet. The two sites are 3.30 Å apart, one above the other.", "largest_moments_μB": ["Mo 0.74", "Mo 0.74", "Mo 0.74", "Mo -0.14", "Mo -0.14", "Mo -0.14"], "Bader_charges_e": ["Br -0.48"], "one_electron_levels_in_the_gap_eV": {"HSE06": ["0.72 (×2): up, filled, 73% on Mo, 26% on Se", "0.38: down, filled, 75% on Mo, 23% on Se"], "r²SCAN+rVV10 with spin–orbit coupling": ["0.24: filled", "0.81: filled", "0.86: filled"]}, "charge_correction_eV": 0.71, "nearest_atoms": ["Br 0.00 0.00 1.94", "Mo 0.00 -1.85 0.20", "Mo 1.60 0.92 0.20", "Mo -1.60 0.92 0.20", "Se 1.59 2.73 -1.54", "Se -1.57 -2.74 -1.54", "Se -1.59 2.73 -1.54", "Se 1.57 -2.74 -1.54", "Se 3.16 0.01 -1.54", "Se -3.16 0.01 -1.54", "Se -1.66 2.88 1.76", "Se 3.32 0.00 1.76", "Se 1.66 2.88 1.76", "Se -3.32 0.00 1.76", "Se -1.66 -2.87 1.76", "Se 1.66 -2.87 1.76"], "next_states_found": [{"higher_by_eV": {"HSE06": 0.17}, "net_spin_μB": 0, "structure": "One Br lies 0.18 Å outwards from a site of Se, with 3 Mo at 2.54 Å. A site of Se is empty, and around it Mo–Mo is 3.10 and 3.26 (×2) Å, against 3.28 Å in the perfect sheet. The two sites are 3.30 Å apart, one above the other. Its moments are opposed (a broken-symmetry state), so this isn't a true gap between multiplets."}, {"higher_by_eV": {"HSE06": 0.29}, "net_spin_μB": 0, "structure": "One Br lies 0.23 Å outwards from a site of Se, with 3 Mo at 2.55 Å. A site of Se is empty, and around it Mo–Mo is 2.85 and 3.25 (×2) Å, against 3.28 Å in the perfect sheet. The two sites are 3.30 Å apart, one above the other. Of the host's atoms, these have drawn together: Mo–Mo from 3.28 to 2.85 Å."}]}], "run_times": ["r²SCAN+rVV10 single point in our DFT code (48 atoms): 16 s on 4 vCPUs (AMD EPYC).", "r²SCAN+rVV10 rough relaxations of the search, up to eight in turn, in our DFT code, 21 runs (47 atoms): 29 to 4,702 s each on 4 vCPUs (AMD EPYC 9755).", "relaxations with a learned potential, and not DFT (47 atoms): 2 s on one shared H100.", "r²SCAN+rVV10 single point in our DFT code, 6 runs (107 to 108 atoms): 37 to 194 s each on 16 vCPUs (AMD EPYC, AMD EPYC 9755).", "r²SCAN+rVV10 relaxation in our DFT code, 12 runs (107 atoms): 101 to 825 s each on 16 vCPUs (AMD EPYC 9755, Intel Xeon 6975P-C).", "HSE06 single point in our DFT code (108 atoms): 18 s on one H200.", "HSE06 relaxation in our DFT code, 8 runs (107 atoms): 13 to 40 s each on one H100.", "HSE06 search for a lower electronic state in our DFT code, 4 runs (107 atoms): 44 to 80 s each on one H100.", "r²SCAN+rVV10 search for a lower electronic state in our DFT code, 5 runs (107 atoms): 351 to 1,473 s each on 16 vCPUs (AMD EPYC 9755, Intel Xeon 6975P-C).", "screened hybrid single point in our DFT code (108 atoms): 23 s on one H200.", "screened hybrid single point with a search for a lower electronic state in our DFT code, 4 runs (107 atoms): 43 to 146 s each on one H100.", "rev-vdW-DF2 single point in our DFT code (108 atoms): 30 s on 16 vCPUs (AMD EPYC).", "rev-vdW-DF2 relaxation with a search for a lower electronic state in our DFT code, 4 runs (107 atoms): 130 to 456 s each on 16 vCPUs (AMD EPYC 9755).", "r²SCAN+rVV10 spin–orbit single point in our DFT code (108 atoms): 14 s on one H200.", "r²SCAN+rVV10 spin–orbit single point with a search for a lower electronic state in our DFT code, 4 runs (107 atoms): 28 to 58 s each on one H100."]}